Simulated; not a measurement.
{"formula": "PtTeSe4", "space_group": "C2/m", "property": "self-trapping of a carrier as a small polaron", "of": {"carrier": "hole"}, "method": {"name": "r²SCAN+rVV10 supercell at one k-point, searched from several distortions in PBEsol, with the carrier's self-interaction avoided by taking its energy from an orbital of the distorted, neutral cell and its forces from a run with a twentieth of it, and corrected for the cell's size", "program": "VASP 6.6.1, with our DFT code for the permittivities, and pydefect 0.10.1 for the correction", "known_error": "In 34 cases in oxides and halides, of which only three were free holes, it agreed with measurement on whether a carrier traps itself."}, "notes": ["The values leave out spin–orbit coupling.", "The remaining notes are on the crystal's structure and ground state.", "Without spin–orbit coupling, a narrow gap in r²SCAN+rVV10 of a compound of Sb, Te, Hg or Tl can be too wide as well as too narrow."], "caution": "Some of these results are doubtful; see the notes after them.", "structure": {"cell": {"a": 12.075, "b": 3.797, "c": 6.588, "beta": 101.02}, "sites": [["Pt", "2a", 0, 0, 0], ["Te", "2d", 0, 0.5, 0.5], ["Se", "4i", 0.1329, 0, 0.3474], ["Se", "4i", 0.3791, 0, 0.0923]], "relaxed_in": "r²SCAN+rVV10", "starting_structure": "a calculated one from the Open Quantum Materials Database"}, "values": {"trapping_energy_eV": null}, "ground_state": {"method": "r²SCAN+rVV10", "program": "our DFT code", "energy_above_hull_meV_per_atom": 63, "magnetic_order": "none"}, "notes_on_the_results": {"notes": ["The supercell has 48 atoms, and its images lie 10.1 Å apart. In that cell, at one mean-value k-point, away from Γ, VASP relaxed five starting distortions with PBEsol, in which none gave a state that counts as trapped, and then the likeliest of them with r²SCAN+rVV10. In r²SCAN+rVV10, at that k-point, the undistorted cell's highest filled orbital is 75% on Se, 13% on Pt and 12% on Te, counting only what lies within spheres about the atoms. The hole's level is the energy of the highest filled orbital of the distorted, neutral cell.", "Self-trapping energy: not settled, since from one starting structure its level reached the other band edge, which a semilocal gap puts too near, and the method can't follow it there.", "In the lowest localised structure that was reached in r²SCAN+rVV10, by a relaxation that didn't finish, the hole costs 1.50 eV more than a free one at the valence-band top, and its level lies 0.09 eV above that edge. That energy includes anything that the crystal would gain by the same distortion without the hole. These numbers, and the structure below, are only for information and may be wrong.", "14% of its orbital is on one Te, with 46% in all on six Se nearby. The Te's 6 bonds to Se, of 2.79 to 2.82 Å, shorten by between 0.21 and 0.27 Å.", "These energies already include pydefect's correction for the cell's small size, mostly for the ions' polarisation beyond it. It lowers the hole's energy by 0.03 eV and deepens its level by 0.08 eV, but those parts depend on the supercell. The correction uses a high-frequency permittivity of 12 to 21 by axis, and a static permittivity of 13 to 63 by axis, from our DFT code's perturbation theory with r²SCAN. That functional gives this crystal a direct gap of only 0.40 eV, so the permittivity is a rough one, from a coarse k-mesh that avoids the points of high symmetry.", "The remaining notes are on the crystal's structure and ground state.", "The crystal's relaxation began in space group P-1 with 6 atoms in the primitive cell, and ended within 0.03 Å of the higher symmetry of space group C2/m."]}, "run_times": {"this_property": ["Our DFT code, r²SCAN single point, 2 runs (6 atoms): 6 s (72 k-points) and 15 s (288 k-points) on 4 vCPUs (AMD EPYC).", "Our DFT code, r²SCAN single point with band energies (6 atoms, 160 k-points, bands at 390 k-points): 10 s on 16 vCPUs (AMD EPYC).", "Our DFT code, r²SCAN single point with band energies, 2 runs (6 atoms, 160 k-points): 14 s (bands at 91 k-points) and 14 s (bands at 90 k-points) on 4 vCPUs (AMD EPYC).", "Our DFT code, r²SCAN DFPT permittivity and Born charges with their ground state (6 atoms, 72 k-points): 91 s on 16 vCPUs (AMD EPYC).", "Our DFT code, r²SCAN DFPT Γ-point phonons with their ground state (6 atoms, 72 k-points): 4.5 min on 16 vCPUs (AMD EPYC).", "pydefect, finite-size charge corrections: 4 s on 4 vCPUs (Intel Xeon)."]}}